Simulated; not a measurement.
{"formula": "Na2Pb3NpS6", "space_group": "C2/m", "property": "magnetic ground state among collinear orders", "method": {"name": "r²SCAN+rVV10", "program": "dft", "known_error": "On compounds of Ce, Yb and the actinides in our tests, it told rightly whether a magnet has a net moment or is an antiferromagnet in 29 of 41, and gave moments to 30 of 43 that have no magnetic order."}, "notes": ["The moments are spins alone, and a site's is that within a sphere whose radius is about 0.4 of its atom's shortest bond.", "A label such as S2 counts that element's sites, in the structure's order.", "The values with spin–orbit coupling rest on a further run, with no atom moved and the spins started along c. All the others leave it out. A small change in an actinide's spin doesn't show that the coupling matters little.", "A partly filled 5f shell has several states in r²SCAN, and a calculation can end in one that is up to 0.1 eV per atom above the lowest, with another gap and another ranking of the magnetic orders.", "The moments on neptunium are the spins alone, without the orbital moment, which opposes the spin and is usually as large or larger. The real moments on neptunium, and their order, may be quite different, or they may vanish.", "r²SCAN puts the filled 5f levels of neptunium too high and the empty ones too low, so the real gap may be much wider than r²SCAN's."], "caution": "Some of these results are doubtful; see the notes after them.", "values": {"magnetic_order": "antiferromagnetic", "kind_of_order_is_decided_in_this_method": true, "net_moment_μB_per_formula_unit": 0.0, "site_moments_μB": {"Np": [2.96, -2.96], "S2": [0.03, -0.03]}, "with_spin_orbit": {"sizes_of_spin_moments_μB": {"Np": 2.8}}, "without_it_on_the_same_k_points": {"sizes_of_spin_moments_μB": {"Np": 2.96}}, "list_of_orders": [{"order": "the ground state's order (spins opposed in all of the Np–Np pairs at 7.06 Å, none at 7.10 Å and all at 7.16 Å)", "energy_meV_per_magnetic_atom": -4.0}, {"order": "spins opposed in half of the Np–Np pairs at 7.06 Å, all at 7.10 Å and none at 7.16 Å", "energy_meV_per_magnetic_atom": -2.6}, {"order": "spins opposed in none of the Np–Np pairs at 7.06 Å, none at 7.10 Å and all at 7.16 Å", "energy_meV_per_magnetic_atom": -2.1}, {"order": "spins opposed in half of the Np–Np pairs at 7.06 Å, all at 7.10 Å and all at 7.16 Å", "energy_meV_per_magnetic_atom": -1.2}, {"order": "parallel spins", "energy_meV_per_magnetic_atom": 0}]}, "structure": {"cell": {"a": 7.096, "b": 12.208, "c": 7.159, "beta": 108.64}, "sites": [["Na", "4g", 0, 0.1669, 0], ["Pb", "2c", 0, 0, 0.5], ["Pb", "4h", 0, 0.333, 0.5], ["Np", "2b", 0, 0.5, 0], ["S", "4i", 0.2693, 0, 0.2457], ["S", "8j", 0.2329, 0.3449, 0.2275]], "relaxed_in": "r²SCAN+rVV10", "starting_structure": "a calculated one from the Alexandria database"}, "ground_state": {"method": "r²SCAN+rVV10", "program": "dft", "energy_above_hull_meV_per_atom": 6}, "notes_on_the_results": {"notes": ["By their coarse meshes of k-points, the list's energies can be several meV off.", "Spins are opposed in all of the Np–Np pairs at 7.06 Å and in none at 7.10 Å. With its spins parallel, the net moment is 3.00 μB per formula unit, which counts the spin outside the spheres too.", "This is the lowest state found from seven collinear starts. The list's distances and energies, per Np, are from rougher runs with fewer k-points, on the structure relaxed from parallel spins. With the full k-points, and relaxed only where that promised a gain, this state lies 3.0 meV per Np below parallel spins. Relaxing this order promised next to no gain, so its structure is the one to which the parallel start relaxed. The list leaves out further states, from +160 up."]}}